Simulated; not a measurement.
{"material": "amorphous Al₂O₃", "defect": "Hf in place of Al", "method": "These results are calculated by density functional theory, in the hybrid HSE06 unless a key names another functional. The film is modelled by 6 periodic cells, with no surface, which were chosen from 8 for a low energy and a wide gap. First the learned potential PET-MAD-S 1.6 quenched them from the melt at about 60 K/ps, with springs to keep hot anions from pairing. r²SCAN then aged each by keeping whichever of over 100 local disturbances lowered it, and r²SCAN+rVV10 relaxed it to zero stress. Plain r²SCAN then relaxed its atoms once more. Each site is a random Al atom of a cell. The film only relaxes about the defect, and isn't melted or annealed with it, so an impurity that was there during growth may be bonded otherwise. Our plane-wave PAW DFT code relaxed each charge at fixed volume and spin, first in r²SCAN (500 eV) from distorted starts and from the neighbouring charges' structures, and then in HSE06 (450 eV) from the best of those, at the k-point (¼, ¼, ¼), with Γ too for the band edges. Spin–orbit coupling and zero-point motion are left out. Charged cells have Kumagai and Oba's correction, and vertical levels that of Gake et al., both in our own code, with the film's dielectric constants from perturbation theory in r²SCAN, at Γ in one to three of its cells.", "known_error": "In our tests, mostly on vacancies, H and main-group guests in oxides and nitrides, a site's thermodynamic level in HSE06 moved by 0.05 eV in VASP at the same structures (root mean square), by 0.2 in a cell four times as large, and by 0.2 with 60% more starts, which moved a mean of six sites by 0.1. Most hardly moved, and a few by 1 eV or more. Those starts moved HSE06's vertical levels by 0.4 eV, and formation energies in both HSE06 and r²SCAN by 0.2, apart from two sites in Si₃N₄. Where we compared them, HSE06's gaps of such cells lay from about 1.5 eV under measured ones (SiO₂ and AlN) to about 1 over (Nb₂O₅), so whether a level near an edge is in a real film's gap isn't settled.", "check_against_measurements": "In HSE06, eleven vertical levels in amorphous oxides were 0.9 eV from measured absorption, photoemission and detrapping energies (root mean square), which misses our bar of 0.6, though an absorption also has the attraction that these leave out. The error in a change was 1.2 eV, against 2.1 for predicting none. HSE06's thermodynamic levels in two silicate glasses failed against redox potentials in melts: under 80% of pairs were in order, and changes were worse than predicting none. A melt compensates each charge and these cells don't, and the errors follow the defect's charge, by about 1 eV for each unit.", "definitions": "A level is the Fermi level at which two relaxed charges are equal in energy, whatever barrier lies between them. A vertical level keeps the atoms of its first charge, and has no attraction between electron and hole. Each method's edges are its own highest filled and lowest empty levels of the same cell with nothing added. They can be tail states, and they and the film's own traps can lie on the miscoordinated atoms that a fast quench leaves. U is the level at which a charge gains an electron less that at which it loses one. It is given only at sites where every carrier is on or beside the defect, and the spin on the Hf changes in both steps with no bond between anions made or broken, so its mean needn't be the difference of the mean levels. A carrier counts as spread if under about half of it lies in a sphere of 15 atoms' volume. So small a cell can't hold a shallow, hydrogen-like state. A state with no unpaired electron is spin-restricted. Each method has its own state of each charge, which is the lowest that it found, except that one with a spread carrier has to be 0.7 eV lower to count, and one with a carrier trapped elsewhere 0.5 eV. Charges that weren't tried can be lower, as the film itself can trap further carriers. A bond is any contact within 0.45 Å of the covalent radii's sum that no third atom bridges at over 80°. Formation energies have the Fermi level at the method's own valence edge, and exchange atoms with hcp Hf and fcc Al. They leave out what the glass itself gained, where undoing the defect shows a gain. If the Hf held all the change, its formal valence would be the charge plus 3. An atom's spin or share is that in its Voronoi cell.", "charges_tried": ["+1", "0", "−1"], "site": "6 of 6", "place_angstrom": [6.24, 9.67, 0.53], "bonds_of_the_Al_that_was_there_in_r2scan": "O at 1.73, O at 1.74, O at 1.78, O at 1.79 Å", "the_host_cells_atoms_by_number_of_bonds_in_r2scan": {"Al": {"4": 23, "5": 18, "6": 3}, "O": {"2": 2, "3": 60, "4": 4}}, "structure_before_relaxing_made_from_the_r2scan_host": {"lattice_angstrom": [[10.379, -0.126, -0.168], [-0.122, 10.994, 0.298], [-0.164, 0.294, 10.325]], "positions_angstrom": {"Al1": [9.37, 5.5, 9.98], "Al2": [4.65, 4.14, 8.92], "Al3": [5.31, 1.0, 8.33], "Al4": [2.15, 4.43, 6.67], "Al5": [9.16, 10.41, 7.39], "Al6": [10.15, 7.38, 1.06], "Al7": [6.72, 7.25, 6.27], "Al8": [5.57, 5.66, 3.26], "Al9": [0.75, 8.6, 6.04], "Al10": [1.83, 10.7, 7.97], "Al11": [3.55, 9.36, 9.43], "Al12": [1.16, 7.33, 8.89], "Al13": [2.05, 1.73, 5.33], "Al14": [7.47, 1.43, 6.8], "Al15": [10.28, 11.08, 3.56], "Al16": [8.65, 8.2, 3.78], "Al17": [3.04, 5.98, 4.01], "Al18": [3.95, 3.55, 1.84], "Al19": [4.0, 6.62, 7.93], "Al20": [2.92, 0.42, 2.65], "Al21": [7.67, 2.97, 0.29], "Al22": [0.22, 1.63, 0.87], "Al23": [8.01, 4.48, 5.14], "Al24": [8.55, 0.62, 9.44], "Al25": [1.61, 8.7, 3.57], "Al26": [1.1, 4.72, 2.21], "Al27": [7.91, 8.29, 9.04], "Al28": [9.87, 2.8, 3.22], "Al29": [7.86, 5.78, 2.03], "Al30": [0.35, 6.05, 4.68], "Al31": [4.38, 8.55, 2.34], "Al32": [7.7, 0.39, 2.15], "Al33": [0.78, 10.07, 10.88], "Al34": [10.03, 5.36, 7.37], "Al35": [4.69, 3.72, 5.64], "Al36": [6.99, 10.04, 4.84], "Al37": [2.98, 2.4, 10.17], "Al38": [3.97, 9.02, 6.15], "Al39": [5.11, 0.81, 4.88], "Al40": [5.52, 6.89, 0.17], "Al41": [7.06, 4.31, 7.69], "Al42": [6.58, 2.65, 3.2], "Al43": [0.52, 2.28, 8.1], "O44": [4.55, 5.19, 4.71], "O45": [7.18, 8.22, 4.81], "O46": [6.41, 8.48, 9.95], "O47": [0.77, 9.97, 4.61], "O48": [6.97, 5.53, 6.29], "O49": [1.69, 1.3, 7.05], "O50": [0.57, 3.09, 1.83], "O51": [8.92, 2.34, 10.09], "O52": [8.6, 4.95, 8.4], "O53": [5.81, 9.51, 2.21], "O54": [10.44, 4.52, 3.46], "O55": [5.61, 1.06, 6.58], "O56": [8.2, 3.13, 3.87], "O57": [7.76, 3.13, 6.46], "O58": [5.17, 9.98, 5.28], "O59": [2.89, 7.78, 8.69], "O60": [2.81, 4.63, 2.67], "O61": [3.76, 3.77, 0.11], "O62": [8.71, 7.18, 10.12], "O63": [7.9, 10.87, 6.22], "O64": [0.64, 3.85, 7.33], "O65": [8.39, 4.48, 0.94], "O66": [7.63, 10.67, 0.83], "O67": [3.2, 5.08, 7.87], "O68": [5.5, 3.97, 2.48], "O69": [1.29, 2.3, 9.73], "O70": [0.74, 8.18, -0.24], "O71": [4.92, 7.58, 6.72], "O72": [1.93, 5.6, 5.42], "O73": [5.42, 2.56, 4.56], "O74": [4.33, 7.06, 3.25], "O75": [9.32, 1.2, 2.35], "O76": [6.41, 3.8, 9.38], "O77": [3.05, 9.62, 2.83], "O78": [6.94, 1.99, 1.59], "O79": [3.31, 0.85, 4.36], "O80": [7.06, 1.18, 8.53], "O81": [4.19, 8.06, 0.6], "O82": [9.46, 1.14, 7.66], "O83": [2.98, 3.16, 5.77], "O84": [8.5, 10.0, 3.59], "O85": [2.47, 8.45, 5.41], "O86": [6.21, 6.28, 1.62], "O87": [0.34, 5.85, 1.19], "O88": [2.14, 10.47, 9.74], "O89": [10.05, 7.63, 4.68], "O90": [1.61, 6.89, 3.4], "O91": [10.93, 8.78, 1.91], "O92": [3.58, 1.74, 1.61], "O93": [5.32, 3.91, 7.24], "O94": [10.02, 11.2, 10.48], "O95": [4.12, 2.17, 8.88], "O96": [3.39, 10.0, 7.56], "O97": [0.5, 5.73, 9.14], "O98": [4.87, 10.58, 9.69], "O99": [1.16, 11.48, 2.37], "O100": [6.63, 0.63, 3.67], "O101": [5.1, 6.08, 9.18], "O102": [7.79, 7.94, 7.4], "O103": [0.53, 7.24, 7.24], "O104": [0.4, 9.88, 7.29], "O105": [7.31, 5.49, 3.72], "O106": [0.53, 1.77, 4.43], "O107": [8.49, 9.93, 8.92], "O108": [8.81, 7.24, 2.33], "O109": [9.52, 5.26, 5.68], "Hf110": [6.24, 9.67, 0.53]}}, "gap_in_hse06_ev": 5.28, "gap_in_r2scan_ev": 4.16, "levels": [{"charges": "+1/0", "above_valence_edge_in_hse06_ev": 4.73, "below_conduction_edge_in_hse06_ev": 0.55, "above_valence_edge_in_r2scan_ev": 3.81}, {"charges": "0/−1", "above_valence_edge_in_hse06_ev": 4.66, "below_conduction_edge_in_hse06_ev": 0.62, "above_valence_edge_in_r2scan_ev": 3.92}, {"charges": "+1/−1", "above_valence_edge_in_hse06_ev": 4.69, "below_conduction_edge_in_hse06_ev": 0.58, "above_valence_edge_in_r2scan_ev": 3.86}], "vertical_levels": [{"from_charge": "0", "to_charge": "+1", "above_valence_edge_in_hse06_ev": 3.3, "below_conduction_edge_in_hse06_ev": 1.98}, {"from_charge": "−1", "to_charge": "0", "above_valence_edge_in_hse06_ev": 2.94, "below_conduction_edge_in_hse06_ev": 2.34}], "u_by_charge_in_hse06_ev": {"0": -0.07}, "states_in_hse06": [{"charge": "+1", "unpaired_electrons": 0, "lowest_of_the_charges_tried_at_fermi_levels": "below 4.69 eV", "formation_energy_in_r2scan_ev": -1.79, "correction_included_in_hse06_ev": 0.58, "bonds_of_the_added_Hf": "O at 1.92, O at 1.95, O at 1.98, O at 2.00, O at 2.51, O at 2.63 Å", "unpaired_electrons_tried_in_either_method": [0], "starts": {"HSE06": 1, "r²SCAN": 7}, "largest_force_ev_per_angstrom": 0.009, "relaxed_positions_of_atoms_that_moved_over_0.15_angstrom": {"Al3": [5.26, 1.12, 8.26], "Al5": [8.9, 10.1, 7.42], "Al10": [1.68, 10.65, 7.94], "Al27": [8.0, 8.16, 9.0], "Al32": [7.76, 0.5, 2.24], "O46": [6.4, 8.2, 9.68], "O66": [7.76, 10.79, 0.94], "O81": [4.32, 8.16, 0.52], "O96": [3.23, 9.93, 7.49], "O98": [4.74, 10.63, 9.48], "O102": [8.01, 8.21, 7.27], "O104": [0.25, 9.81, 7.3], "O107": [8.3, 9.89, 9.09], "Hf110": [6.34, 9.64, 0.32]}}, {"charge": "0", "unpaired_electrons": 1, "carriers": "on or beside the defect", "formation_energy_in_r2scan_ev": 2.01, "bonds_of_the_added_Hf": "O at 1.93, O at 1.96, O at 2.07, O at 2.08, O at 2.43 Å", "atoms_with_most_spin": [{"atom": "Hf110", "spin": 0.44}], "unpaired_electrons_tried_in_either_method": [1], "starts": {"HSE06": 1, "r²SCAN": 8}, "largest_force_ev_per_angstrom": 0.031, "relaxed_positions_of_atoms_that_moved_over_0.15_angstrom": {"Al5": [8.85, 10.0, 7.37], "Al10": [1.63, 10.65, 7.93], "Al11": [3.46, 9.36, 9.29], "Al32": [7.78, 0.53, 2.25], "O46": [6.3, 8.3, 9.72], "O53": [5.96, 9.24, 2.42], "O66": [7.69, 10.82, 0.94], "O81": [4.27, 8.19, 0.58], "O96": [3.1, 9.88, 7.41], "O98": [4.82, 10.48, 9.22], "O102": [7.96, 8.21, 7.33], "O104": [0.21, 9.8, 7.27], "O107": [8.37, 9.93, 9.06]}}, {"charge": "−1", "unpaired_electrons": 0, "carriers": "on or beside the defect", "lowest_of_the_charges_tried_at_fermi_levels": "above 4.69 eV", "formation_energy_in_r2scan_ev": 5.93, "correction_included_in_hse06_ev": -0.07, "bonds_of_the_added_Hf": "O at 1.93, O at 1.94, O at 2.06, O at 2.10, O at 2.41, Al at 3.33 Å", "unpaired_electrons_tried_in_either_method": [0, 2], "starts": {"HSE06": 1, "r²SCAN": 11}, "largest_force_ev_per_angstrom": 0.028, "relaxed_positions_of_atoms_that_moved_over_0.15_angstrom": {"Al13": [2.27, 1.69, 5.26], "Al15": [10.84, 11.19, 3.43], "Al20": [3.46, 0.18, 2.18], "Al25": [1.51, 8.6, 3.65], "Al31": [4.28, 8.39, 2.44], "Al32": [7.95, 0.43, 2.31], "Al33": [0.85, 10.17, 11.05], "O53": [5.9, 8.99, 2.54], "O56": [8.32, 3.02, 3.92], "O66": [7.62, 10.77, 0.96], "O70": [0.82, 8.21, -0.12], "O73": [5.57, 2.59, 4.61], "O74": [4.27, 6.84, 3.16], "O75": [9.6, 1.08, 2.37], "O77": [2.97, 9.36, 2.99], "O78": [7.2, 2.05, 1.68], "O79": [3.45, 0.82, 4.25], "O84": [8.33, 9.92, 3.57], "O91": [10.81, 8.79, 2.01], "O92": [3.5, 1.91, 1.53], "O96": [3.21, 9.93, 7.44], "O98": [4.78, 10.53, 9.36], "O99": [1.49, 11.29, 2.1], "O105": [7.29, 5.33, 3.7], "O106": [0.83, 1.84, 4.29], "Hf110": [5.91, 9.87, 0.81]}}]}